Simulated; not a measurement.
{"subject": "A step of wet etching: the Ge–H bond of GeH₂(SiH₃)–H, attacked in water by H₂SO₅, as an oxidant, with 3 further water molecules", "context": "The cluster is a free molecule that stands for one site of SiGe, with no lattice to hold it. The etchant is met in sulfuric acid with H₂O₂. Clusters and etchants are crossed systematically, so this needn't be a workable etch, and one step's rate isn't a film's etch rate.", "cluster_smiles": "[SiH3][GeH2:1][H:2]", "etchant_smiles": "[OH:3][O:4]S(O)(=O)=O", "numbered_atoms": "1 is the centre, 2 leaves it, and 3 or an atom like it attacks, and parts from 4. Protons on N, O, S and halogens are free to move, so the names are of the starting forms.", "total_charge": 0, "method": {"search": "A learned potential (OrbMol-v2), with a correction for the solvent that we fitted to DFT, searched at random for the complexes, intermediates and saddles, with protons passing directly or by way of the other molecules. It kept only paths on which the named etchant breaks the named bond, though a water may bind the centre too, and which leave the cluster's other bonds whole. So an attack by another of the molecules, on another bond or on a capping group may be faster. Most of that search ran on a quicker network that we taught to copy the potential, which then refined the lowest. All structures are closed shells, so no path by way of radicals, or of the solid's own electrons and holes, was searched.", "structures_and_vibrations": "B3LYP-D4 in PySCF, in a C-PCM continuum of water with SMD's radii (but at least 2 Å for metals), then converged the lowest candidates, followed each saddle downhill to both its ends by relaxations in short steps, and gave the vibrations, by differences of its forces. Its basis is def2-SVP on H to F, and def2-TZVP on heavier atoms without the main groups' f functions, with diffuse functions on N, chalcogens and halogens. Every structure, vibration and energy here is from DFT or beyond. ", "energies": "Final energies are single points by PySCF, in the def2-TZVPD basis with density fitting, in SMD's continuum of water at 25 °C, with SMD18's radii for Br and I and at least 2 Å for each metal. Elements past Kr have def2's scalar-relativistic core potentials, and there is no other relativity, no spin–orbit coupling and no counterpoise correction. The second continuum is C-PCM, with 1.2 times the van der Waals radii (1.32 Å for H, and at least 2.4 Å for metals) and no surface tensions. The values in a vacuum are on the same structures. There most ions with two or more negative charges don't bind their last electrons, which only the basis holds in. CCSD(T) is a composite estimate of its basis limit in a vacuum, with ωB97M-V's solvation energy added: Hartree–Fock in quadruple zeta, MP2's correlation extrapolated from triple and quadruple zeta (both by PySCF), and Psi4's DLPNO-CCSD(T) less its local MP2 in triple zeta, with its normal cut-offs, but for a tight one on pairs and looser ones on triples. The bases are jun-cc-pV(n+d)Z for H, B to F and Al to Cl, cc-pwCVnZ for the d block, and aug-cc-pwCVnZ less its highest diffuse shell for the heavier p block, with core potentials from Cu on. The d block's outer cores and the heavier p block's d shells are correlated, and other cores are frozen. On 14 small reactions of ours, the local approximation was 0.014 eV (0.6% of their mean size) from canonical CCSD(T) on average, and at most 0.04 eV (3%), and bound every complex a little too weakly.", "charges_and_bond_orders": "Charges, Wiberg's bond orders (both in intrinsic atomic orbitals) and frontier levels are ωB97M-V's in SMD. Atoms are numbered by their lines in that point's own structure, and angles are in degrees.", "free_energies": "A free energy adds to each method's energy the zero-point and thermal terms of a rigid rotor and harmonic oscillator, with Grimme's free-rotor entropy for soft modes, at 1 mol/L. Each state is the lowest arrangement that was found for it, with no symmetry number or entropy of conformers, so values are for one bond. Changes of conformer and of hydrogen bonds, the moves of protons away from an intermediate's centre or within the reactants' and products' complexes, and a metal's uptake of water are all taken to be fast.", "barriers_and_rates": "The barrier is the largest rise in free energy along the path, from the separate reactants, their complex, or any intermediate that is reached before that rise's top. B3LYP-D4, with estimated thermal terms, judges which minima off the path are so reached. But where such a minimum seemed deep enough to raise the barrier, and its way in lay within about 30 kJ/mol of that top, ωB97M-V at 25 °C settles it for all methods. Every method's barrier is along the path that is lowest by ωB97M-V, which needn't be its own lowest. Rates are Eyring's, with no tunnelling or recrossing. The continuum is that of pure water at 25 °C at every temperature, which is a rough stand-in for a hot or concentrated bath, and its own entropy is counted in the energy. Bringing molecules together costs a gas's entropy here, so a barrier from the separate reactants probably grows too fast with temperature, by roughly 15 kJ/mol in 100 K, and these rates give no reliable activation energy."}, "known_errors": "These calculations missed their check against measurements, in every method. On 31 measured rates of molecules in water, ωB97M-V's barriers are 13 kJ/mol (17%) off on average, which is over a hundredfold in rate. It orders 49 of 53 clearly different pairs of molecules' rates rightly, but its differences are about as far off as the measured ones are large. Against 19 etch rates of Si, Ge and their compounds, each taken as one site's barrier, it's 27 kJ/mol (30%) off, and orders only 16 of 21 clear pairs rightly, so it doesn't predict selectivities. Its 22 activation energies are 30 kJ/mol (51%) too low on average. No molecule tested an oxidation, fluoride's attack on Si, or any bond of Si or Ge but Si–O, and nothing tested HfO₂, ZrO₂, a low-k film or any III–V compound but AlN. For bonds of Ge, ωB97M-V rightly makes SiGe slower than Si in TMAH, but with a barrier 40 kJ/mol (46%) too high. That of Ge in H₂O₂ is 57 (83%) too high, which wrongly makes it slower than Si there, though it really etches far faster. In our oxidations by peroxides, ωB97M-V is on average 14 kJ/mol (about 12% of the barrier) above CCSD(T) at 100 highest saddles whose O–O is over 1.7 Å, by up to 49, but on average level with it at 292 shorter ones. So a barrier with a long O–O is probably too high, and its choice between two mechanisms with unlike O–O lengths is unreliable. The products' complex is the lowest oxidised form that was found, which may lie further steps beyond the last saddle. In our own tests, three new searches in place of the one, with an earlier and less thorough way of following them up, moved 102 barriers by 4 kJ/mol (6%) on average, 13 of them by over 10, and by at most 26. Converging and vibrating the structures again in a triple-zeta basis on every atom moved 21 smaller cases' barriers by 1.2 kJ/mol (1.4%) on average, and by at most 4. The forces leave out the grid's response. Adding it, on a finer grid, moved 34 structures' free energies by 0.3 kJ/mol on average (0.4% of a typical barrier), and by at most 3.", "separate_reactants": {"about": "The zero of every level is the cluster alone at 1 mol/L, and the etchant together with its waters at 1 mol/L, each in the continuum. That leaves out the coming together of HSO₅⁻ and H₃O⁺ from a dilute bath, whose free energy is +20 kJ/mol by ωB97M-V at 1 mol/L, from three waters round each.", "cluster": {"centre": "Ge2", "centre's_charge": 0.23, "centre's_neighbours": [{"atoms": "Ge2–H6", "group": "H, which leaves", "length_ang": 1.542, "bond_order": 0.97, "charge": -0.09}, {"atoms": "Ge2–Si1", "group": "SiH₃", "length_ang": 2.39, "bond_order": 1.01, "charge": 0.43, "angle_from_the_leaving_atom": 111}, {"atoms": "Ge2–H7", "group": "H", "length_ang": 1.542, "bond_order": 0.97, "charge": -0.09, "angle_from_the_leaving_atom": 108}, {"atoms": "Ge2–H8", "group": "H", "length_ang": 1.542, "bond_order": 0.97, "charge": -0.09, "angle_from_the_leaving_atom": 108}], "highest_filled_eV": -10.049, "lowest_empty_eV": 1.314}, "etchant_with_its_waters": {"molecules": "HSO₅⁻ + H₃O⁺ + 2 H₂O", "highest_filled_eV": -10.793}}, "mechanism": "oxidation in one step", "lowest_path_found": [{"point": "the reactants' complex", "molecules": "HSO₅⁻ + GeSiH₆ + H₃O⁺ + 2 H₂O", "free_energy_at_25_C_kJ_per_mol": {"ωB97M-V": 29.2, "PBE0-D3(BJ)": 29.2, "r²SCAN-D4": 30.9, "LC-ωPBE-D3(BJ)": 29.1, "ωB97M-V in C-PCM": 34.8}, "energy_without_thermal_terms_by_ωB97M-V_kJ_per_mol": -19.2, "centre": "Ge2", "centre's_charge": 0.23, "centre's_neighbours": [{"atoms": "Ge2–H3", "group": "H, which leaves", "length_ang": 1.545, "bond_order": 0.97, "charge": -0.09}, {"atoms": "Ge2–Si1", "group": "SiH₃", "length_ang": 2.394, "bond_order": 1.0, "charge": 0.43, "angle_from_the_leaving_atom": 111}, {"atoms": "Ge2–H16", "group": "H", "length_ang": 1.544, "bond_order": 0.97, "charge": -0.09, "angle_from_the_leaving_atom": 107}, {"atoms": "Ge2–H17", "group": "H", "length_ang": 1.54, "bond_order": 0.97, "charge": -0.09, "angle_from_the_leaving_atom": 108}]}, {"point": "saddle 1", "what": "Between the two ends of its descents, Ge2–O4 forms, H3–O4 forms, Ge2–H3 breaks, O4–O5 breaks and H22 moves from O10 to O9.", "unstable_mode_per_cm": "787i", "that_mode_mostly_changes": ["H3–O4", "Ge2–H3"], "free_energy_at_25_C_kJ_per_mol": {"ωB97M-V": 133.3, "PBE0-D3(BJ)": 103.5, "r²SCAN-D4": 73.7, "LC-ωPBE-D3(BJ)": 150.6, "ωB97M-V in C-PCM": 148.6}, "energy_without_thermal_terms_by_ωB97M-V_kJ_per_mol": 89.0, "centre": "Ge2", "centre's_charge": 0.28, "centre's_neighbours": [{"atoms": "Ge2–H3", "group": "H, which leaves", "length_ang": 1.631, "bond_order": 0.68, "charge": 0.01}, {"atoms": "Ge2–Si1", "group": "SiH₃", "length_ang": 2.392, "bond_order": 0.99, "charge": 0.46, "angle_from_the_leaving_atom": 105}, {"atoms": "Ge2–O4", "group": "OH(O)", "length_ang": 3.014, "bond_order": 0.11, "charge": -0.41, "hydrogen_bonds_accepted": 0, "angle_from_the_leaving_atom": 8}, {"atoms": "Ge2–H16", "group": "H", "length_ang": 1.54, "bond_order": 0.97, "charge": -0.06, "angle_from_the_leaving_atom": 106}, {"atoms": "Ge2–H17", "group": "H", "length_ang": 1.539, "bond_order": 0.97, "charge": -0.07, "angle_from_the_leaving_atom": 106}], "other_changing_bonds": [{"atoms": "H3–O4", "length_ang": 1.419, "bond_order": 0.25}, {"atoms": "O4–O5", "length_ang": 1.729, "bond_order": 0.65}, {"atoms": "O9–H22", "length_ang": 1.551, "bond_order": 0.17}, {"atoms": "O10–H22", "length_ang": 1.023, "bond_order": 0.65}]}, {"point": "the products' complex", "molecules": "GeSiH₅SO₄⁻ + H₃O⁺ + 3 H₂O", "free_energy_at_25_C_kJ_per_mol": {"ωB97M-V": -366.0, "PBE0-D3(BJ)": -365.3, "r²SCAN-D4": -355.5, "LC-ωPBE-D3(BJ)": -372.8, "ωB97M-V in C-PCM": -360.3}, "energy_without_thermal_terms_by_ωB97M-V_kJ_per_mol": -424.8, "centre": "Ge2", "centre's_charge": 0.63, "centre's_neighbours": [{"atoms": "Ge2–H3", "group": "H(O), which leaves", "length_ang": 4.191, "bond_order": 0, "charge": 0.42}, {"atoms": "Ge2–Si1", "group": "SiH₃", "length_ang": 2.394, "bond_order": 0.97, "charge": 0.44}, {"atoms": "Ge2–O9", "group": "O(S)", "length_ang": 1.893, "bond_order": 0.61, "charge": -0.89, "hydrogen_bonds_accepted": 1}, {"atoms": "Ge2–H16", "group": "H", "length_ang": 1.536, "bond_order": 0.95, "charge": -0.08}, {"atoms": "Ge2–H17", "group": "H", "length_ang": 1.533, "bond_order": 0.96, "charge": -0.07}]}], "barrier": {"at_25_C_kJ_per_mol": {"ωB97M-V": 133.3, "PBE0-D3(BJ)": 103.5, "r²SCAN-D4": 73.7, "LC-ωPBE-D3(BJ)": 150.6, "ωB97M-V in C-PCM": 148.6}, "range_over_the_methods_kJ_per_mol": 76.9, "that_range_as_percent_of_ωB97M-V's_barrier": 58, "by_ωB97M-V_it_runs": "from the separate reactants to saddle 1", "its_parts_by_ωB97M-V_kJ_per_mol": {"energy_in_a_vacuum": 98.5, "the_continuum": -9.5, "zero_point_energy": -2.5, "thermal_enthalpy": 2.0, "minus_T_times_entropy": 44.8}, "the_same_rise_by_the_structures'_B3LYP-D4_kJ_per_mol": 95.2}, "rates": [{"celsius": 25, "barrier_by_ωB97M-V_kJ_per_mol": 133.3, "log10_of_the_rate_per_second_with_1_mol_per_L_of_etchant_with_its_parts_together": {"ωB97M-V": -10.6, "PBE0-D3(BJ)": -5.3, "r²SCAN-D4": -0.1, "LC-ωPBE-D3(BJ)": -13.6, "ωB97M-V in C-PCM": -13.2}}, {"celsius": 80, "barrier_by_ωB97M-V_kJ_per_mol": 142.2, "log10_of_the_rate_per_second_with_1_mol_per_L_of_etchant_with_its_parts_together": {"ωB97M-V": -8.2, "PBE0-D3(BJ)": -3.8, "r²SCAN-D4": 0.7, "LC-ωPBE-D3(BJ)": -10.7, "ωB97M-V in C-PCM": -10.4}}, {"celsius": 130, "barrier_by_ωB97M-V_kJ_per_mol": 150.2, "log10_of_the_rate_per_second_with_1_mol_per_L_of_etchant_with_its_parts_together": {"ωB97M-V": -6.5, "PBE0-D3(BJ)": -2.7, "r²SCAN-D4": 1.2, "LC-ωPBE-D3(BJ)": -8.8, "ωB97M-V in C-PCM": -8.5}}], "net_reaction": {"about": "That bond's reaction with the neutral reagent, between separate molecules in the continuum with no explicit water, each at 1 mol/L but for water, which is pure. The path's own products may differ from these, as by taking up water. Against eight measured equilibria, ωB97M-V's net reactions are 28 kJ/mol (109%) too favourable for the four in which HF replaces a borate's OH, and 6 (47%) off on average for the rest.", "smiles": "O=S(=O)(O)OO + [SiH3][GeH3] >> O=S(=O)(O)O + [OH][GeH2][SiH3]", "free_energy_at_25_C_kJ_per_mol": {"ωB97M-V": -373.6, "PBE0-D3(BJ)": -368.1, "r²SCAN-D4": -360.9, "LC-ωPBE-D3(BJ)": -377.6, "CCSD(T)": -380.3, "ωB97M-V in C-PCM": -365.8}, "energy_without_thermal_terms_by_ωB97M-V_kJ_per_mol": -379.2}, "starts_in_the_search": 8985, "doubts": ["Some of these results are doubtful; see the notes after them."], "series": ["Ge–H, with H or SiH₃ on the centre, in which what changes is the number of SiH₃ groups on the centre", "Ge(SiH₃)–H, with H or OH on the centre, in which what changes is the number of OH groups on the centre", "Ge(SiH₃)–H, with H or F on the centre, in which what changes is the number of F groups on the centre", "GeH₂(SiH₃)–H with each etchant"], "structures_ang": {"the separate cluster": ["Si -0.064 -1.006 -0.659", "Ge 0.063 0.990 0.649", "H -1.444 -1.201 -1.174", "H 0.865 -0.924 -1.816", "H 0.305 -2.189 0.162", "H -0.323 2.220 -0.197", "H 1.495 1.201 1.182", "H -0.896 0.911 1.854"], "the reactants' complex": ["Si -0.651 -2.685 -1.776", "Ge 0.780 -0.874 -2.414", "H 1.629 -1.262 -3.645", "O 0.467 -1.295 1.708", "O -0.470 -0.756 0.761", "S -1.836 -0.203 1.526", "O -2.507 0.368 0.371", "O -2.477 -1.345 2.133", "O -1.364 0.788 2.496", "O -0.877 2.442 -0.786", "O 0.367 2.474 1.427", "O 2.286 0.724 1.364", "H -0.067 -3.456 -0.651", "H -0.808 -3.611 -2.931", "H -2.000 -2.201 -1.396", "H -0.049 0.370 -2.802", "H 1.748 -0.473 -1.287", "H -0.054 2.531 0.477", "H 1.182 -0.603 1.674", "H -1.555 1.770 -0.561", "H -0.297 1.935 1.955", "H -0.358 2.037 -1.502", "H 1.187 1.877 1.366", "H 3.014 0.851 1.996", "H 2.708 0.598 0.497"], "saddle 1": ["Si -0.351 3.690 1.394", "Ge 0.836 2.274 -0.124", "H -0.253 1.158 -0.600", "O -0.841 -0.003 -1.167", "O -1.736 -1.337 -1.807", "S -1.983 -2.422 -0.681", "O -2.351 -1.727 0.550", "O -3.039 -3.240 -1.255", "O -0.723 -3.180 -0.518", "O 1.311 -2.018 0.528", "O -0.224 -0.770 2.131", "O 1.735 -0.792 -1.752", "H -0.825 2.876 2.541", "H 0.553 4.762 1.884", "H -1.513 4.298 0.700", "H 1.316 2.970 -1.411", "H 1.992 1.485 0.517", "H 0.832 -1.405 1.207", "H 0.039 -0.316 -1.517", "H 1.615 -1.465 -0.258", "H -1.052 -0.986 1.644", "H 0.540 -2.568 0.140", "H -0.187 0.198 2.168", "H 2.356 -0.054 -1.864", "H 1.953 -1.431 -2.450"], "the products' complex": ["Si -1.318 2.259 -2.275", "Ge -1.756 2.093 0.073", "H 1.929 0.833 -1.475", "O 1.914 -0.128 -1.345", "O -0.693 -0.921 -1.342", "S -1.541 -0.944 -0.145", "O -2.959 -0.889 -0.467", "O -1.190 -2.021 0.780", "O -1.203 0.381 0.658", "O 2.508 -0.904 1.015", "O 1.281 -3.150 1.052", "O 0.906 0.486 2.466", "H -2.183 1.325 -3.031", "H 0.114 1.982 -2.532", "H -1.632 3.657 -2.665", "H -3.232 2.157 0.493", "H -0.864 2.949 0.981", "H 1.484 -3.718 0.292", "H 0.959 -0.382 -1.384", "H 2.329 -0.543 0.066", "H 1.920 -0.343 1.643", "H 2.090 -1.846 1.028", "H 0.363 -2.817 0.897", "H 0.093 0.440 1.915", "H 0.679 0.046 3.300"]}, "notes_on_the_results": {"doubts": ["The structures' own method gives a barrier 38 kJ/mol lower, so ωB97M-V's own saddle may lie elsewhere."]}, "run_times": ["search by a learned potential (OrbMol-v2) plus a model of solvation (25 atoms): 856 s on 32 vCPUs (AMD EPYC).", "convergence of saddles, with the descents to their ends, by B3LYP-D4 in C-PCM water, in PySCF (25 atoms): 871 s on 8 vCPUs (AMD EPYC).", "relaxation of the lowest candidates by B3LYP-D4 in C-PCM water, in PySCF, 4 runs (17 to 25 atoms): 90 to 649 s each on 8 vCPUs (AMD EPYC, Intel Xeon).", "vibrations by B3LYP-D4 in C-PCM water, in PySCF, 4 runs (17 to 25 atoms): 281 to 1,255 s each on 16 vCPUs (AMD EPYC).", "def2-TZVPD single points in PySCF, in four functionals in SMD water, and in ωB97M-V also in C-PCM and a vacuum, 9 runs (7 to 25 atoms): 50 to 1,350 s each on 4 vCPUs (AMD EPYC, Intel Xeon).", "search by a learned potential (OrbMol-v2) plus a model of solvation, 4 runs (7 to 9 atoms): 20 to 193 s each on 4 vCPUs (AMD EPYC).", "relaxation of the lowest candidates by B3LYP-D4 in C-PCM water, in PySCF, 4 runs (7 to 9 atoms): 14 to 68 s each on 4 vCPUs (AMD EPYC).", "vibrations by B3LYP-D4 in C-PCM water, in PySCF, 4 runs (7 to 9 atoms): 54 to 151 s each on 4 vCPUs (AMD EPYC).", "search by a learned potential (OrbMol-v2) plus a model of solvation (17 atoms): 750 s on 16 vCPUs (AMD EPYC)."]}